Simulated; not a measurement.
{"material": "amorphous SiO₂/largely crystalline HfO₂ with an oxide layer of 50% C and 50% Sr", "family": "dipole layers between amorphous silica and largely crystalline hafnia", "design": {"dopant": "C", "codopant": "Sr", "share": 50}, "added_cations_1e14_per_cm2": {"C": 3.63, "Sr": 3.63}, "method": "Learned potentials made this structure. NEP89 quenched the two films, and PET-MAD relaxed them, and then, with every mass set to 25 u, melted the middle of the stack at 5000 K, held it at 3200 K for 4.5 ps, cooled it to 1400 K in 9 ps and then to 100 K, and relaxed it. r²SCAN at 500 eV (PAW, Γ point, dipole correction) then relaxed it for up to 12 steps, towards 0.12 eV/Å. Atoms tagged 0 stayed where the potentials put them, and those tagged 2 moved as one body. The undoped stacks' and crystalline oxides' values were calculated beforehand in the DFT code, with the same PAW files. A threshold shift is the vacuum step of a blank, which is the same stack with a layer of HfO₂, less this stack's. In trials with C alone, no chain of bonds joined the silica to the hafnia in 12 of 16 cells. The shift of such a cell is that of two separate faces with the oxide between them, and not of a bonded gate stack. About half of the carbon was free CO₂.", "check_against_measurements": "This method missed its check: for six elements, differences between mean shifts were 0.32 V off, where 0.25 was allowed and predicting no change gives 0.44. That supports a large change's direction, and not its size. The other quantities are unchecked. No measured shift was compared for C. Measured with Sr alone, in other stacks: the most negative of five caps of unknown dose (Kirsch et al., Applied Physics Letters, 2008), whose shifts were 0.25 to 0.6 V in size (Sivasubramani et al., VLSI Symposium 2007).", "limits": "There is no silicon channel, gate metal or fixed charge, and the layer was put at the interface by hand. The potentials have no explicit long-range electrostatics. PET-MAD's energies favour large dipoles more than r²SCAN's do, so it probably exaggerates differences between layers. The slab's free faces can set its gap. The melt's height is fixed by an assumed volume for each oxide, which the added thickness mostly repeats.", "note": "This is one small glass. Its step scatters from glass to glass by 0.6 to 1.2 V, depending on the layer, so only the mean of many is a prediction. A state's shares are as the DFT code divides it among the atoms, and another division would give other shares.", "zero_of_the_shifts": "The blank only adds HfO₂ to HfO₂, which should shift nothing, yet its vacuum step lies 0.26 ± 0.05 V from that of the stack with no layer, for an unknown cause. So the zero of these shifts is unsure by about that much, and those from the blank were mostly more negative than the measured ones.", "threshold_shift_of_all_cells_V": {"mean": -0.908, "standard_error": 0.102, "cells": 125, "mean_from_the_stack_with_no_layer": -0.639}, "r2SCAN": {"vacuum_step_hafnia_less_silica_eV": 0.892, "slab_gap_eV": 3.244, "highest_filled_state_shares": {"O": 0.95, "Si": 0.0, "Hf": 0.04, "C": 0.0, "Sr": 0.0}, "lowest_empty_state_shares": {"O": 0.72, "Si": 0.26, "Hf": 0.0, "C": 0.01, "Sr": 0.01}, "threshold_shift_V": -2.321, "largest_force_left_eV_per_angstrom": 0.104, "dopants": {"C": {"effective_coordination_number": 2.96, "oxygen_bond_angstrom": 1.285, "share_of_its_oxygens_on_Si": 0.0, "share_of_its_oxygens_on_Hf": 0.67}, "Sr": {"effective_coordination_number": 5.13, "oxygen_bond_angstrom": 2.554, "share_of_its_oxygens_on_Si": 0.05, "share_of_its_oxygens_on_Hf": 0.75}}, "Si_O_Si_bridges": 47, "oxygens_on_one_Si": 2, "O_O_bonds": 0}, "structure_from_the_learned_potentials": {"cell_angstrom": [10.5, 10.5, 30.0], "elements": "O Si Si Si O O O Si O O O Si Si O Si O Si Si Si O Si O O Si O O O Si Si O O O O O Si O O Si O O Si O O O O Si O O Si O O O O Si O Si O O O Si Si O O Si O O O O O O O O O O O O O O O Hf O O O Hf O O O Hf O O Hf O Hf O O O O Hf O O O Hf O O Hf O O Hf Hf Hf O O O Hf O Hf O O O O O Hf Hf Hf Hf O O O Hf Hf O O Hf O O O Hf Hf Hf O Hf O O O O C O O O O C O O Sr O Sr O O O O C C Sr Sr", "tags": "00111100000110111001000110100110001110100111110011010100111110001101111012212111111212121221211121122221122121122121221212122111122212221121222111111111111111111111", "positions_angstrom": [[3.377, 3.662, 5.998], [4.443, 4.417, 6.982], [7.174, 6.586, 9.134], [3.273, 1.594, 13.523], [7.711, 7.059, 12.295], [2.588, 6.885, 14.777], [4.053, 10.207, 8.446], [3.452, 9.07, 7.444], [10.32, 10.194, 5.811], [0.429, 7.787, 7.095], [9.6, 4.135, 7.309], [3.518, 9.422, 12.238], [4.768, 0.298, 9.754], [0.727, 4.237, 5.354], [4.665, 4.203, 12.63], [4.082, 1.736, 9.937], [0.952, 8.078, 11.455], [1.226, 7.245, 8.443], [0.24, 4.218, 8.428], [3.494, 5.231, 13.01], [5.361, 7.169, 6.926], [0.87, 9.965, 8.266], [9.397, 2.346, 5.321], [8.387, 8.2, 11.318], [0.723, 1.278, 10.137], [4.699, 8.564, 6.54], [8.244, 1.938, 10.984], [9.644, 3.925, 5.722], [10.428, 0.563, 8.941], [1.052, 2.715, 17.074], [9.041, 10.448, 9.502], [4.219, 6.012, 6.859], [7.773, 5.666, 7.954], [6.551, 6.678, 5.934], [1.316, 2.353, 11.186], [4.664, 3.994, 11.033], [9.915, 3.77, 9.756], [0.819, 9.331, 6.766], [4.428, 2.753, 13.34], [2.749, 7.837, 8.281], [1.814, 3.294, 6.201], [8.244, 7.644, 9.797], [2.25, 1.696, 12.276], [1.923, 9.346, 11.792], [6.106, 4.938, 12.915], [2.889, 6.714, 13.237], [6.019, 4.172, 6.589], [0.948, 5.666, 8.539], [7.817, 0.438, 10.442], [6.39, 0.508, 9.682], [9.992, 1.498, 7.688], [9.903, 8.385, 11.945], [1.41, 1.772, 5.79], [3.752, 3.308, 9.91], [2.364, 9.515, 6.315], [7.235, 5.285, 6.444], [3.889, 7.918, 12.725], [2.184, 3.469, 10.382], [0.753, 7.79, 9.895], [9.204, 3.262, 11.126], [7.215, 5.532, 11.897], [4.112, 3.984, 8.506], [5.928, 7.349, 8.454], [10.37, 1.303, 6.107], [6.689, 5.659, 10.37], [0.026, 2.93, 12.048], [1.483, 3.366, 7.799], [7.722, 9.685, 11.524], [4.446, 9.8, 10.975], [8.442, 4.459, 11.884], [1.537, 6.828, 12.298], [8.346, 4.826, 5.328], [4.855, 7.514, 16.76], [3.375, 5.332, 22.862], [10.374, 0.081, 22.859], [9.206, 0.557, 18.756], [6.873, 7.86, 22.672], [4.77, 3.776, 20.125], [5.229, 6.497, 21.035], [2.494, 8.914, 20.851], [5.971, 9.44, 20.038], [3.509, 5.399, 18.457], [2.012, 6.814, 20.947], [10.375, 3.858, 24.248], [0.764, 8.919, 19.946], [8.623, 2.565, 24.619], [8.413, 6.306, 20.938], [1.624, 1.195, 23.141], [3.308, 2.198, 18.515], [5.123, 7.817, 24.627], [3.375, 3.857, 24.244], [8.504, 9.184, 20.45], [5.126, 1.194, 23.142], [2.235, 3.929, 20.687], [4.86, 5.04, 16.334], [7.333, 0.054, 14.967], [3.373, 2.606, 22.658], [6.469, 6.116, 16.978], [5.007, 1.26, 21.049], [1.628, 5.005, 24.678], [3.374, 0.079, 22.856], [8.624, 6.45, 23.159], [1.623, 2.564, 24.612], [4.685, 2.379, 16.377], [5.194, 8.94, 18.154], [8.624, 10.261, 24.675], [10.375, 5.334, 22.866], [7.29, 0.432, 19.611], [10.373, 9.114, 24.254], [6.226, 1.098, 16.64], [9.306, 0.899, 14.301], [5.124, 2.563, 24.614], [10.367, 2.61, 22.66], [3.48, 5.399, 20.444], [5.125, 5.004, 24.677], [3.187, 6.3, 16.596], [10.365, 7.861, 22.673], [8.622, 7.818, 24.634], [6.886, 10.047, 17.718], [6.873, 2.608, 22.659], [6.559, 4.686, 18.318], [8.624, 1.198, 23.144], [2.9, 1.268, 16.792], [5.126, 6.446, 23.155], [6.876, 3.857, 24.247], [6.699, 7.394, 18.543], [1.772, 4.705, 16.421], [8.519, 1.299, 21.047], [4.858, 3.686, 18.013], [3.374, 9.113, 24.251], [6.876, 5.333, 22.864], [1.625, 10.26, 24.672], [10.094, 0.008, 20.338], [5.123, 10.26, 24.673], [1.622, 7.818, 24.626], [8.626, 5.006, 24.679], [7.019, 7.738, 20.559], [3.335, 2.229, 20.541], [6.874, 9.112, 24.253], [3.576, 8.817, 19.337], [1.624, 6.447, 23.156], [6.875, 0.08, 22.859], [3.372, 7.858, 22.67], [1.771, 10.063, 17.013], [0.454, 4.561, 18.222], [8.205, 1.014, 14.909], [4.484, 10.432, 16.884], [7.789, 7.001, 15.503], [6.402, 1.998, 18.442], [7.895, 2.088, 15.575], [1.28, 8.866, 16.863], [9.522, 5.884, 14.572], [0.173, 8.707, 16.3], [10.255, 3.241, 14.929], [1.934, 7.836, 17.317], [9.176, 8.762, 14.516], [8.194, 4.947, 16.119], [3.817, 0.053, 13.376], [1.753, 0.702, 20.937], [2.428, 1.757, 14.87], [1.099, 4.0, 17.318], [8.557, 5.917, 15.36], [7.194, 3.942, 20.615], [10.481, 6.62, 19.654]]}, "structure_after_r2SCAN": {"cell_angstrom": [10.5, 10.5, 30.0], "elements": "O Si Si Si O O O Si O O O Si Si O Si O Si Si Si O Si O O Si O O O Si Si O O O O O Si O O Si O O Si O O O O Si O O Si O O O O Si O Si O O O Si Si O O Si O O O O O O O O O O O O O O O Hf O O O Hf O O O Hf O O Hf O Hf O O O O Hf O O O Hf O O Hf O O Hf Hf Hf O O O Hf O Hf O O O O O Hf Hf Hf Hf O O O Hf Hf O O Hf O O O Hf Hf Hf O Hf O O O O C O O O O C O O Sr O Sr O O O O C C Sr Sr", "tags": "00111100000110111001000110100110001110100111110011010100111110001101111012212111111212121221211121122221122121122121221212122111122212221121222111111111111111111111", "positions_angstrom": [[3.377, 3.662, 5.998], [4.443, 4.417, 6.982], [7.173, 6.582, 9.145], [3.288, 1.576, 13.563], [7.68, 7.044, 12.283], [2.618, 6.893, 14.822], [4.053, 10.207, 8.446], [3.452, 9.07, 7.444], [10.32, 10.194, 5.811], [0.429, 7.787, 7.095], [9.6, 4.135, 7.309], [3.525, 9.399, 12.252], [4.771, 0.282, 9.766], [0.727, 4.237, 5.354], [4.663, 4.187, 12.645], [4.114, 1.734, 9.928], [0.96, 8.049, 11.482], [1.226, 7.245, 8.443], [0.24, 4.218, 8.428], [3.502, 5.221, 13.03], [5.361, 7.169, 6.926], [0.87, 9.965, 8.266], [9.397, 2.346, 5.321], [8.393, 8.183, 11.344], [0.741, 1.26, 10.133], [4.699, 8.564, 6.54], [8.246, 1.934, 10.969], [9.644, 3.925, 5.722], [10.428, 0.563, 8.941], [1.055, 2.886, 17.152], [9.039, 10.448, 9.487], [4.219, 6.012, 6.859], [7.773, 5.666, 7.954], [6.551, 6.678, 5.934], [1.329, 2.327, 11.21], [4.65, 4.002, 11.039], [9.894, 3.773, 9.735], [0.819, 9.331, 6.766], [4.452, 2.728, 13.329], [2.749, 7.837, 8.281], [1.814, 3.294, 6.201], [8.236, 7.643, 9.807], [2.267, 1.683, 12.3], [1.932, 9.321, 11.799], [6.114, 4.91, 12.91], [2.901, 6.704, 13.285], [6.019, 4.172, 6.589], [0.948, 5.666, 8.539], [7.825, 0.428, 10.449], [6.395, 0.469, 9.69], [9.992, 1.498, 7.688], [9.908, 8.364, 11.947], [1.41, 1.772, 5.79], [3.757, 3.299, 9.919], [2.364, 9.515, 6.315], [7.235, 5.285, 6.444], [3.9, 7.897, 12.733], [2.185, 3.437, 10.373], [0.773, 7.768, 9.909], [9.214, 3.255, 11.124], [7.209, 5.514, 11.891], [4.112, 3.984, 8.506], [5.928, 7.349, 8.454], [10.37, 1.303, 6.107], [6.687, 5.635, 10.357], [0.034, 2.92, 12.017], [1.483, 3.366, 7.799], [7.752, 9.685, 11.538], [4.438, 9.775, 10.97], [8.452, 4.457, 11.878], [1.551, 6.809, 12.33], [8.346, 4.826, 5.328], [4.791, 7.697, 16.9], [3.308, 5.49, 23.037], [10.307, 0.24, 23.034], [9.092, 0.742, 18.936], [6.807, 8.018, 22.847], [4.703, 3.956, 20.274], [5.161, 6.648, 21.204], [2.379, 9.081, 21.044], [5.826, 9.56, 20.254], [3.43, 5.595, 18.601], [1.934, 6.965, 21.126], [10.308, 4.016, 24.423], [0.654, 9.072, 20.129], [8.556, 2.723, 24.794], [8.324, 6.461, 21.105], [1.557, 1.353, 23.317], [3.253, 2.354, 18.674], [5.056, 7.975, 24.802], [3.308, 4.015, 24.42], [8.372, 9.378, 20.63], [5.059, 1.352, 23.317], [2.181, 4.086, 20.826], [4.804, 5.212, 16.486], [7.298, 0.265, 15.174], [3.306, 2.764, 22.834], [6.386, 6.32, 17.136], [4.981, 1.434, 21.196], [1.561, 5.163, 24.854], [3.307, 0.237, 23.031], [8.557, 6.608, 23.334], [1.557, 2.722, 24.788], [4.637, 2.553, 16.534], [5.08, 9.083, 18.361], [8.558, 10.419, 24.851], [10.308, 5.492, 23.041], [7.153, 0.568, 19.889], [10.306, 9.272, 24.43], [6.151, 1.247, 16.89], [9.203, 1.217, 14.456], [5.057, 2.722, 24.789], [10.3, 2.768, 22.836], [3.405, 5.571, 20.604], [5.058, 5.162, 24.852], [3.149, 6.465, 16.73], [10.298, 8.019, 22.848], [8.555, 7.976, 24.809], [6.777, 10.2, 17.967], [6.806, 2.766, 22.834], [6.53, 4.855, 18.429], [8.557, 1.356, 23.32], [2.858, 1.449, 16.933], [5.06, 6.604, 23.33], [6.809, 4.015, 24.422], [6.579, 7.545, 18.724], [1.683, 4.923, 16.573], [8.437, 1.47, 21.229], [4.815, 3.852, 18.184], [3.308, 9.271, 24.426], [6.809, 5.491, 23.039], [1.559, 10.418, 24.848], [10.003, 0.202, 20.494], [5.056, 10.418, 24.849], [1.555, 7.976, 24.801], [8.559, 5.164, 24.855], [6.919, 7.892, 20.753], [3.277, 2.388, 20.709], [6.808, 9.27, 24.428], [3.447, 8.946, 19.52], [1.558, 6.605, 23.331], [6.808, 0.238, 23.034], [3.305, 8.016, 22.846], [1.682, 10.274, 17.139], [0.348, 4.668, 18.348], [8.119, 1.266, 15.109], [4.408, 10.597, 17.098], [7.683, 7.332, 15.647], [6.31, 2.184, 18.641], [7.791, 2.317, 15.802], [1.239, 9.069, 16.957], [9.415, 6.287, 14.65], [0.125, 8.888, 16.404], [9.945, 3.605, 15.3], [1.936, 8.054, 17.358], [9.145, 9.051, 14.649], [8.121, 5.249, 16.156], [3.833, 0.036, 13.368], [1.703, 0.854, 21.095], [2.517, 1.732, 14.933], [1.048, 4.168, 17.45], [8.452, 6.281, 15.446], [7.119, 4.112, 20.798], [10.387, 6.753, 19.893]]}, "run_times": ["melt and quench of 2 cells with the learned potential PET-MAD, 64 runs (164 atoms): 3,120 to 6,365 s each on 4 vCPUs (AMD EPYC, Intel Xeon).", "r²SCAN relaxation, 126 runs (164 atoms): 110 to 1,113 s each on 16 vCPUs (AMD EPYC, Intel Xeon).", "HSE06 single point, 4 runs (164 atoms): 417 to 576 s each on 16 vCPUs (AMD EPYC)."]}